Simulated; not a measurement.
{"formula": "TaMoIrPt", "space_group": "Pmmm", "property": "Bader charges", "method": {"name": "r²SCAN, with Bader's analysis of the density", "program": "our DFT code", "known_error": "In our tests on over 100 crystals, our DFT code's and VASP's mean charges of an element differed by 0.01 e in the median, and by about 0.3 e at most, in perchlorates, where our DFT code's match a calculation with all the electrons."}, "notes": ["A Bader charge is not an oxidation state: in a salt it's usually smaller, and in an alloy it also counts how the atoms share the space.", "Our own script averages the atoms' charges, and gives any maximum of the density on a bond between two like atoms of a non-metal or metalloid to those atoms.", "Electrons between the atoms, as in an electride, count as an atom's unless the density has a maximum there.", "The values leave out spin–orbit coupling."], "structure": {"cell": {"a": 3.924, "b": 3.931, "c": 3.993}, "sites": [["Ta", "1a", 0, 0, 0], ["Mo", "1f", 0.5, 0.5, 0], ["Ir", "1d", 0.5, 0, 0.5], ["Pt", "1g", 0, 0.5, 0.5]], "relaxed_in": "r²SCAN", "starting_structure": "a calculated one from the Alexandria database"}, "values": {"mean_charges_e": {"Ta": 1.44, "Mo": 0.64, "Ir": -0.98, "Pt": -1.1}, "mean_basin_volumes_Å3": {"Ta": 12.3, "Mo": 13.6, "Ir": 17.8, "Pt": 17.9}}, "ground_state": {"method": "r²SCAN", "program": "our DFT code", "energy_above_hull_meV_per_atom": 25, "magnetic_order": "none"}, "run_times": {"this_property": ["Our DFT code, r²SCAN single point with Bader charges (4 atoms, 3,380 k-points): 41 s on 4 vCPUs (AMD EPYC)."]}}